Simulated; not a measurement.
{"subject": "A step of wet etching: the W–N bond of WO₂(OH)–NHWO₂OH, attacked in water by H₃PO₄, with 3 further water molecules", "context": "The cluster is a free molecule that stands for one site of the oxidised surface of a nitride of W, with no lattice to hold it. A metal starts with at most four neighbours here, fewer than it has in many solids, and so may react far more easily than its film. Its levels include its uptake of water, which is taken to be fast, so they aren't like for like with a nonmetal's. It can take up only the case's own few waters, which it shares with any second metal, so it may still have too few. The etchant is met in hot phosphoric acid. Clusters and etchants are crossed systematically, so this needn't be a workable etch, and one step's rate isn't a film's etch rate.", "cluster_smiles": "[O]=[W](=[O])([OH])[NH:2][W:1](=[O])(=[O])[OH]", "etchant_smiles": "[OH:3]P(O)(O)=O", "numbered_atoms": "1 is the centre, 2 leaves it, and 3 or an atom like it attacks. Protons on N, O, S and halogens are free to move, so the names are of the starting forms.", "total_charge": 0, "method": {"search": "A learned potential (OrbMol-v2), with a correction for the solvent that we fitted to DFT, searched at random for the complexes, intermediates and saddles, with protons passing directly or by way of the other molecules. It kept only paths on which the named etchant breaks the named bond, though a water may bind the centre too, and which leave the cluster's other bonds whole. So an attack by another of the molecules, on another bond or on a capping group may be faster. It also left out structures with a further bridge to a metal, which can be much lower. Most of that search ran on a quicker network that we taught to copy the potential, which then refined the lowest. A second search tried more of the waters on each metal, and other ways of sharing them and their protons, at the minima and saddles of the likelier paths, and a third did so again at those that then seemed to decide the barrier. DFT converged those that seemed clearly lower, and ωB97M-V chose among them. B3LYP-D4 binds each of a metal's ligands about 10 kJ/mol more weakly than ωB97M-V. That, and its liking for H₃O⁺, were then allowed for in choosing those forms, the paths and the side wells. All structures are closed shells, so no path by way of radicals, or of the solid's own electrons and holes, was searched.", "structures_and_vibrations": "B3LYP-D4 in PySCF, in a C-PCM continuum of water with SMD's radii (but at least 2 Å for metals), then converged the lowest candidates, followed each saddle downhill to both its ends by relaxations in short steps, and gave the vibrations, by differences of its forces. Its basis is def2-SVP on H to F, and def2-TZVP on heavier atoms without the main groups' f functions, with diffuse functions on N, chalcogens and halogens. Every structure, vibration and energy here is from DFT or beyond. ", "energies": "Final energies are single points by PySCF, in the def2-TZVPD basis with density fitting, in SMD's continuum of water at 25 °C, with SMD18's radii for Br and I and at least 2 Å for each metal. Elements past Kr have def2's scalar-relativistic core potentials, and there is no other relativity, no spin–orbit coupling and no counterpoise correction. The second continuum is C-PCM, with 1.2 times the van der Waals radii (1.32 Å for H, and at least 2.4 Å for metals) and no surface tensions. The values in a vacuum are on the same structures. There most ions with two or more negative charges don't bind their last electrons, which only the basis holds in. CCSD(T) is a composite estimate of its basis limit in a vacuum, with ωB97M-V's solvation energy added: Hartree–Fock in quadruple zeta, MP2's correlation extrapolated from triple and quadruple zeta (both by PySCF), and Psi4's DLPNO-CCSD(T) less its local MP2 in triple zeta, with its normal cut-offs, but for a tight one on pairs and looser ones on triples. The bases are jun-cc-pV(n+d)Z for H, B to F and Al to Cl, cc-pwCVnZ for the d block, and aug-cc-pwCVnZ less its highest diffuse shell for the heavier p block, with core potentials from Cu on. The d block's outer cores and the heavier p block's d shells are correlated, and other cores are frozen. On 14 small reactions of ours, the local approximation was 0.014 eV (0.6% of their mean size) from canonical CCSD(T) on average, and at most 0.04 eV (3%), and bound every complex a little too weakly.", "charges_and_bond_orders": "Charges, Wiberg's bond orders (both in intrinsic atomic orbitals) and frontier levels are ωB97M-V's in SMD. Atoms are numbered by their lines in that point's own structure, and angles are in degrees.", "free_energies": "A free energy adds to each method's energy the zero-point and thermal terms of a rigid rotor and harmonic oscillator, with Grimme's free-rotor entropy for soft modes, at 1 mol/L. Each state is the lowest arrangement that was found for it, with no symmetry number or entropy of conformers, so values are for one bond. Changes of conformer and of hydrogen bonds, the moves of protons away from an intermediate's centre or within the reactants' and products' complexes, and a metal's uptake of water are all taken to be fast.", "barriers_and_rates": "The barrier is the largest rise in free energy along the path, from the separate reactants, their complex, or any intermediate that is reached before that rise's top. B3LYP-D4, with estimated thermal terms, judges which minima off the path are so reached. But where such a minimum seemed deep enough to raise the barrier, and its way in lay within about 30 kJ/mol of that top, ωB97M-V at 25 °C settles it for all methods. Every method's barrier is along the path that is lowest by ωB97M-V, which needn't be its own lowest. Rates are Eyring's, with no tunnelling or recrossing. The continuum is that of pure water at 25 °C at every temperature, which is a rough stand-in for a hot or concentrated bath, and its own entropy is counted in the energy. Bringing molecules together costs a gas's entropy here, so a barrier from the separate reactants probably grows too fast with temperature, by roughly 15 kJ/mol in 100 K, and these rates give no reliable activation energy."}, "known_errors": "These calculations missed their check against measurements, in every method. On 31 measured rates of molecules in water, ωB97M-V's barriers are 13 kJ/mol (17%) off on average, which is over a hundredfold in rate. It orders 49 of 53 clearly different pairs of molecules' rates rightly, but its differences are about as far off as the measured ones are large. Against 19 etch rates of Si, Ge and their compounds, each taken as one site's barrier, it's 27 kJ/mol (30%) off, and orders only 16 of 21 clear pairs rightly, so it doesn't predict selectivities. Its 22 activation energies are 30 kJ/mol (51%) too low on average. No molecule tested an oxidation, fluoride's attack on Si, or any bond of Si or Ge but Si–O, and nothing tested HfO₂, ZrO₂, a low-k film or any III–V compound but AlN. For metals, ωB97M-V's barriers are 15 kJ/mol (29%) too low on average for eight exchanges on dissolved Al and Ga. Against nine etch rates of metals' oxides they are 44 (54%) too low, and order only 8 of 14 clear pairs rightly. In our own tests, three new searches in place of the one, with an earlier and less thorough way of following them up, moved 102 barriers by 4 kJ/mol (6%) on average, 13 of them by over 10, and by at most 26. Converging and vibrating the structures again in a triple-zeta basis on every atom moved 21 smaller cases' barriers by 1.2 kJ/mol (1.4%) on average, and by at most 4. The forces leave out the grid's response. Adding it, on a finer grid, moved 34 structures' free energies by 0.3 kJ/mol on average (0.4% of a typical barrier), and by at most 3.", "separate_reactants": {"about": "The zero of every level is the cluster alone at 1 mol/L, and the etchant together with its waters at 1 mol/L, each in the continuum. Its metal has taken up no more water there, so the other levels include any that it then binds.", "cluster": {"centre": "W6", "centre's_charge": 2.09, "centre's_neighbours": [{"atoms": "W6–N5", "group": "NH(W), which leaves", "length_ang": 1.965, "bond_order": 0.86, "charge": -1.01, "hydrogen_bonds_accepted": 0}, {"atoms": "W6–O7", "group": "O", "length_ang": 1.73, "bond_order": 1.67, "charge": -0.71, "hydrogen_bonds_accepted": 0, "angle_from_the_leaving_atom": 108}, {"atoms": "W6–O8", "group": "OH", "length_ang": 1.885, "bond_order": 0.89, "charge": -0.78, "hydrogen_bonds_accepted": 0, "angle_from_the_leaving_atom": 112}, {"atoms": "W6–O9", "group": "O", "length_ang": 1.725, "bond_order": 1.7, "charge": -0.7, "hydrogen_bonds_accepted": 0, "angle_from_the_leaving_atom": 108}], "highest_filled_eV": -10.733, "lowest_empty_eV": -0.063}, "etchant_with_its_waters": {"molecules": "H₃PO₄ + 3 H₂O", "highest_filled_eV": -11.023, "imaginary_modes_counted_as_real_per_cm": ["14i"]}}, "mechanism": "binding first: the metal takes a new group, beside its waters or in place of one, and the bond breaks afterwards", "lowest_path_found": [{"point": "the reactants' complex", "molecules": "W₂H₉NO₉ + H₃PO₄", "free_energy_at_25_C_kJ_per_mol": {"ωB97M-V": -39.6, "PBE0-D3(BJ)": -33.2, "r²SCAN-D4": -48.4, "LC-ωPBE-D3(BJ)": -51.4, "ωB97M-V in C-PCM": -63.3}, "energy_without_thermal_terms_by_ωB97M-V_kJ_per_mol": -132.2, "centre": "W6", "centre's_charge": 2.04, "centre's_neighbours": [{"atoms": "W6–N5", "group": "NH₂(W), which leaves", "length_ang": 2.183, "bond_order": 0.49, "charge": -0.95, "hydrogen_bonds_accepted": 0}, {"atoms": "W6–O7", "group": "O", "length_ang": 1.741, "bond_order": 1.63, "charge": -0.7, "hydrogen_bonds_accepted": 1, "angle_from_the_leaving_atom": 90}, {"atoms": "W6–O8", "group": "O", "length_ang": 1.726, "bond_order": 1.75, "charge": -0.66, "hydrogen_bonds_accepted": 0, "angle_from_the_leaving_atom": 95}, {"atoms": "W6–O9", "group": "OH", "length_ang": 1.923, "bond_order": 0.82, "charge": -0.8, "hydrogen_bonds_accepted": 0, "angle_from_the_leaving_atom": 157}, {"atoms": "W6–O16", "group": "OH₂", "length_ang": 2.282, "bond_order": 0.24, "charge": -0.73, "hydrogen_bonds_accepted": 0, "angle_from_the_leaving_atom": 86}, {"atoms": "W6–O17", "group": "OH₂", "length_ang": 2.27, "bond_order": 0.26, "charge": -0.73, "hydrogen_bonds_accepted": 0, "angle_from_the_leaving_atom": 75}]}, {"point": "saddle 1", "what": "Between the two ends of its descents, W6–O12 forms and H22 moves from O14 to O17.", "unstable_mode_per_cm": "48i", "that_mode_mostly_changes": ["W6–O12"], "free_energy_at_25_C_kJ_per_mol": {"ωB97M-V": -19.6, "PBE0-D3(BJ)": -3.0, "r²SCAN-D4": -20.6, "LC-ωPBE-D3(BJ)": -30.1, "ωB97M-V in C-PCM": -48.8}, "energy_without_thermal_terms_by_ωB97M-V_kJ_per_mol": -106.1, "centre": "W6", "centre's_charge": 2.06, "centre's_neighbours": [{"atoms": "W6–N5", "group": "NH₂(W), which leaves", "length_ang": 2.215, "bond_order": 0.45, "charge": -0.95, "hydrogen_bonds_accepted": 0}, {"atoms": "W6–O7", "group": "O", "length_ang": 1.737, "bond_order": 1.67, "charge": -0.71, "hydrogen_bonds_accepted": 0, "angle_from_the_leaving_atom": 89}, {"atoms": "W6–O8", "group": "O", "length_ang": 1.724, "bond_order": 1.73, "charge": -0.68, "hydrogen_bonds_accepted": 0, "angle_from_the_leaving_atom": 91}, {"atoms": "W6–O9", "group": "OH", "length_ang": 1.93, "bond_order": 0.79, "charge": -0.82, "hydrogen_bonds_accepted": 0, "angle_from_the_leaving_atom": 163}, {"atoms": "W6–O12", "group": "O(P)", "length_ang": 2.781, "bond_order": 0.08, "charge": -1.01, "hydrogen_bonds_accepted": 1, "angle_from_the_leaving_atom": 94}, {"atoms": "W6–O17", "group": "OH", "length_ang": 2.079, "bond_order": 0.46, "charge": -0.83, "hydrogen_bonds_accepted": 2, "angle_from_the_leaving_atom": 78}], "other_changing_bonds": [{"atoms": "O14–H22", "length_ang": 1.035, "bond_order": 0.63}, {"atoms": "O17–H22", "length_ang": 1.514, "bond_order": 0.19}], "other_imaginary_modes_counted_as_real_per_cm": ["5i"]}, {"point": "intermediate 1", "what": "an intermediate with the bond whole, and a new group other than water on the metal", "molecules": "W₂H₁₂PNO₁₃", "free_energy_at_25_C_kJ_per_mol": {"ωB97M-V": -67.0, "PBE0-D3(BJ)": -47.3, "r²SCAN-D4": -66.0, "LC-ωPBE-D3(BJ)": -77.2, "ωB97M-V in C-PCM": -99.3}, "energy_without_thermal_terms_by_ωB97M-V_kJ_per_mol": -166.6, "centre": "W6", "centre's_charge": 2.04, "centre's_neighbours": [{"atoms": "W6–N5", "group": "NH₂(W), which leaves", "length_ang": 2.192, "bond_order": 0.47, "charge": -0.94, "hydrogen_bonds_accepted": 0}, {"atoms": "W6–O7", "group": "O", "length_ang": 1.746, "bond_order": 1.59, "charge": -0.7, "hydrogen_bonds_accepted": 1, "angle_from_the_leaving_atom": 91}, {"atoms": "W6–O8", "group": "O", "length_ang": 1.73, "bond_order": 1.72, "charge": -0.67, "hydrogen_bonds_accepted": 0, "angle_from_the_leaving_atom": 95}, {"atoms": "W6–O9", "group": "OH", "length_ang": 1.921, "bond_order": 0.83, "charge": -0.8, "hydrogen_bonds_accepted": 0, "angle_from_the_leaving_atom": 157}, {"atoms": "W6–O12", "group": "O(P)", "length_ang": 2.169, "bond_order": 0.33, "charge": -0.99, "hydrogen_bonds_accepted": 1, "angle_from_the_leaving_atom": 79}, {"atoms": "W6–O17", "group": "OH₂", "length_ang": 2.306, "bond_order": 0.24, "charge": -0.75, "hydrogen_bonds_accepted": 0, "angle_from_the_leaving_atom": 77}]}, {"point": "saddle 2", "what": "Between the two ends of its descents, W6–O14 forms.", "unstable_mode_per_cm": "96i", "that_mode_mostly_changes": ["W6–O14"], "free_energy_at_25_C_kJ_per_mol": {"ωB97M-V": -43.8, "PBE0-D3(BJ)": -30.0, "r²SCAN-D4": -45.4, "LC-ωPBE-D3(BJ)": -54.1, "ωB97M-V in C-PCM": -69.9}, "energy_without_thermal_terms_by_ωB97M-V_kJ_per_mol": -140.3, "centre": "W6", "centre's_charge": 2.06, "centre's_neighbours": [{"atoms": "W6–N5", "group": "NH₂(W), which leaves", "length_ang": 2.197, "bond_order": 0.47, "charge": -0.94, "hydrogen_bonds_accepted": 0}, {"atoms": "W6–O7", "group": "O", "length_ang": 1.732, "bond_order": 1.66, "charge": -0.67, "hydrogen_bonds_accepted": 1, "angle_from_the_leaving_atom": 90}, {"atoms": "W6–O8", "group": "O", "length_ang": 1.727, "bond_order": 1.72, "charge": -0.67, "hydrogen_bonds_accepted": 0, "angle_from_the_leaving_atom": 91}, {"atoms": "W6–O9", "group": "OH", "length_ang": 1.939, "bond_order": 0.78, "charge": -0.79, "hydrogen_bonds_accepted": 1, "angle_from_the_leaving_atom": 161}, {"atoms": "W6–O12", "group": "O(P)", "length_ang": 2.085, "bond_order": 0.44, "charge": -0.96, "hydrogen_bonds_accepted": 1, "angle_from_the_leaving_atom": 80}, {"atoms": "W6–O14", "group": "O(P)", "length_ang": 2.84, "bond_order": 0.07, "charge": -1.08, "hydrogen_bonds_accepted": 0, "angle_from_the_leaving_atom": 72}]}, {"point": "intermediate 2", "what": "an intermediate with the bond whole, and a new group other than water on the metal", "molecules": "W₂H₁₀PNO₁₂ + H₂O", "free_energy_at_25_C_kJ_per_mol": {"ωB97M-V": -58.9, "PBE0-D3(BJ)": -44.7, "r²SCAN-D4": -62.6, "LC-ωPBE-D3(BJ)": -69.4, "ωB97M-V in C-PCM": -96.3}, "energy_without_thermal_terms_by_ωB97M-V_kJ_per_mol": -156.6, "centre": "W6", "centre's_charge": 2.03, "centre's_neighbours": [{"atoms": "W6–N5", "group": "NH₂(W), which leaves", "length_ang": 2.214, "bond_order": 0.45, "charge": -0.94, "hydrogen_bonds_accepted": 0}, {"atoms": "W6–O7", "group": "O", "length_ang": 1.751, "bond_order": 1.56, "charge": -0.72, "hydrogen_bonds_accepted": 1, "angle_from_the_leaving_atom": 87}, {"atoms": "W6–O8", "group": "O", "length_ang": 1.729, "bond_order": 1.7, "charge": -0.69, "hydrogen_bonds_accepted": 0, "angle_from_the_leaving_atom": 91}, {"atoms": "W6–O9", "group": "OH", "length_ang": 1.894, "bond_order": 0.88, "charge": -0.79, "hydrogen_bonds_accepted": 0, "angle_from_the_leaving_atom": 162}, {"atoms": "W6–O12", "group": "O(P)", "length_ang": 2.401, "bond_order": 0.2, "charge": -1.01, "hydrogen_bonds_accepted": 1, "angle_from_the_leaving_atom": 83}, {"atoms": "W6–O14", "group": "O(P)", "length_ang": 2.173, "bond_order": 0.36, "charge": -1.01, "hydrogen_bonds_accepted": 0, "angle_from_the_leaving_atom": 78}]}, {"point": "saddle 3", "what": "Between the two ends of its descents, W6–N5 breaks.", "unstable_mode_per_cm": "16i", "that_mode_mostly_changes": ["N5–W6"], "free_energy_at_25_C_kJ_per_mol": {"ωB97M-V": -34.8, "PBE0-D3(BJ)": -23.2, "r²SCAN-D4": -39.5, "LC-ωPBE-D3(BJ)": -42.6, "ωB97M-V in C-PCM": -61.7}, "energy_without_thermal_terms_by_ωB97M-V_kJ_per_mol": -119.7, "centre": "W6", "centre's_charge": 2.07, "centre's_neighbours": [{"atoms": "W6–N5", "group": "NH₂(W), which leaves", "length_ang": 3.166, "bond_order": 0.04, "charge": -0.9, "hydrogen_bonds_accepted": 0}, {"atoms": "W6–O7", "group": "O", "length_ang": 1.732, "bond_order": 1.68, "charge": -0.69, "hydrogen_bonds_accepted": 0, "angle_from_the_leaving_atom": 71}, {"atoms": "W6–O8", "group": "O", "length_ang": 1.734, "bond_order": 1.63, "charge": -0.69, "hydrogen_bonds_accepted": 1, "angle_from_the_leaving_atom": 176}, {"atoms": "W6–O9", "group": "OH", "length_ang": 1.904, "bond_order": 0.84, "charge": -0.79, "hydrogen_bonds_accepted": 0, "angle_from_the_leaving_atom": 79}, {"atoms": "W6–O12", "group": "O(P)", "length_ang": 2.026, "bond_order": 0.58, "charge": -0.95, "hydrogen_bonds_accepted": 0, "angle_from_the_leaving_atom": 77}, {"atoms": "W6–O14", "group": "O(P)", "length_ang": 2.183, "bond_order": 0.35, "charge": -0.98, "hydrogen_bonds_accepted": 1, "angle_from_the_leaving_atom": 76}]}, {"point": "the products' complex", "molecules": "WH₇PO₉ + WH₅NO₄", "free_energy_at_25_C_kJ_per_mol": {"ωB97M-V": -113.9, "PBE0-D3(BJ)": -100.3, "r²SCAN-D4": -117.4, "LC-ωPBE-D3(BJ)": -125.3, "ωB97M-V in C-PCM": -145.0}, "energy_without_thermal_terms_by_ωB97M-V_kJ_per_mol": -208.0, "centre": "W6", "centre's_charge": 2.07, "centre's_neighbours": [{"atoms": "W6–N5", "group": "NH₃(W), which leaves", "length_ang": 4.294, "bond_order": 0, "charge": -0.78, "hydrogen_bonds_accepted": 0}, {"atoms": "W6–O7", "group": "OH₂", "length_ang": 2.33, "bond_order": 0.22, "charge": -0.74, "hydrogen_bonds_accepted": 0}, {"atoms": "W6–O8", "group": "O", "length_ang": 1.739, "bond_order": 1.62, "charge": -0.7, "hydrogen_bonds_accepted": 1}, {"atoms": "W6–O9", "group": "OH", "length_ang": 1.919, "bond_order": 0.81, "charge": -0.81, "hydrogen_bonds_accepted": 0}, {"atoms": "W6–O13", "group": "O(P)", "length_ang": 1.981, "bond_order": 0.58, "charge": -0.94, "hydrogen_bonds_accepted": 0}, {"atoms": "W6–O15", "group": "OH₂", "length_ang": 2.307, "bond_order": 0.23, "charge": -0.74, "hydrogen_bonds_accepted": 0}, {"atoms": "W6–O17", "group": "O", "length_ang": 1.731, "bond_order": 1.71, "charge": -0.69, "hydrogen_bonds_accepted": 0}]}], "barrier": {"at_25_C_kJ_per_mol": {"ωB97M-V": 32.2, "PBE0-D3(BJ)": 30.3, "r²SCAN-D4": 27.8, "LC-ωPBE-D3(BJ)": 34.7, "ωB97M-V in C-PCM": 37.5}, "range_over_the_methods_kJ_per_mol": 9.7, "that_range_as_percent_of_ωB97M-V's_barrier": 30, "by_ωB97M-V_it_runs": "from intermediate 1 to saddle 3", "its_parts_by_ωB97M-V_kJ_per_mol": {"energy_in_a_vacuum": 77.0, "the_continuum": -30.1, "zero_point_energy": -10.8, "thermal_enthalpy": 2.4, "minus_T_times_entropy": -6.3}, "the_same_rise_by_the_structures'_B3LYP-D4_kJ_per_mol": 28.0}, "rates": [{"celsius": 25, "barrier_by_ωB97M-V_kJ_per_mol": 32.2, "log10_of_the_rate_per_second_with_1_mol_per_L_of_etchant": {"ωB97M-V": 7.2, "PBE0-D3(BJ)": 7.5, "r²SCAN-D4": 7.9, "LC-ωPBE-D3(BJ)": 6.7, "ωB97M-V in C-PCM": 6.2}}, {"celsius": 80, "barrier_by_ωB97M-V_kJ_per_mol": 31.4, "log10_of_the_rate_per_second_with_1_mol_per_L_of_etchant": {"ωB97M-V": 8.2, "PBE0-D3(BJ)": 8.5, "r²SCAN-D4": 8.9, "LC-ωPBE-D3(BJ)": 7.9, "ωB97M-V in C-PCM": 7.4}}, {"celsius": 160, "barrier_by_ωB97M-V_kJ_per_mol": 30.3, "log10_of_the_rate_per_second_with_1_mol_per_L_of_etchant": {"ωB97M-V": 9.3, "PBE0-D3(BJ)": 9.5, "r²SCAN-D4": 9.8, "LC-ωPBE-D3(BJ)": 9.0, "ωB97M-V in C-PCM": 8.7}}], "another_path": {"mechanism": "binding first: the metal takes a new group, beside its waters or in place of one, and the bond breaks afterwards", "points": ["the reactants' complex", "saddle 1", "intermediate 1", {"point": "saddle 4", "what": "Between the two ends of its descents, W6–N5 breaks.", "unstable_mode_per_cm": "53i", "that_mode_mostly_changes": ["N5–W6"], "free_energy_at_25_C_kJ_per_mol": {"ωB97M-V": -28.2, "PBE0-D3(BJ)": -29.2, "r²SCAN-D4": -36.7, "LC-ωPBE-D3(BJ)": -37.7, "ωB97M-V in C-PCM": -47.7}, "energy_without_thermal_terms_by_ωB97M-V_kJ_per_mol": -108.7, "centre": "W6", "centre's_charge": 2.1, "centre's_neighbours": [{"atoms": "W6–N5", "group": "NH₂(W), which leaves", "length_ang": 3.279, "bond_order": 0.03, "charge": -0.93, "hydrogen_bonds_accepted": 0}, {"atoms": "W6–O7", "group": "O", "length_ang": 1.718, "bond_order": 1.74, "charge": -0.66, "hydrogen_bonds_accepted": 0, "angle_from_the_leaving_atom": 175}, {"atoms": "W6–O8", "group": "O", "length_ang": 1.74, "bond_order": 1.62, "charge": -0.7, "hydrogen_bonds_accepted": 1, "angle_from_the_leaving_atom": 71}, {"atoms": "W6–O9", "group": "OH₂", "length_ang": 2.224, "bond_order": 0.3, "charge": -0.72, "hydrogen_bonds_accepted": 0, "angle_from_the_leaving_atom": 85}, {"atoms": "W6–O13", "group": "O(P)", "length_ang": 1.96, "bond_order": 0.6, "charge": -0.93, "hydrogen_bonds_accepted": 0, "angle_from_the_leaving_atom": 74}, {"atoms": "W6–O17", "group": "OH", "length_ang": 1.909, "bond_order": 0.84, "charge": -0.8, "hydrogen_bonds_accepted": 0, "angle_from_the_leaving_atom": 78}]}, "the products' complex"], "barrier_at_25_C_kJ_per_mol": {"ωB97M-V": 38.8, "PBE0-D3(BJ)": 30.3, "r²SCAN-D4": 29.3, "LC-ωPBE-D3(BJ)": 39.6, "ωB97M-V in C-PCM": 51.5}}, "net_reaction": {"about": "That bond's reaction with the neutral reagent, between separate molecules in the continuum with no explicit water, each at 1 mol/L but for water, which is pure. The form of [NH2][W](=[O])(=[O])[OH] that is used has NH₃(W) and O(W) in place of the named form's NH₂(W) and OH(W), since none was found that is clearly lower by ωB97M-V. Against eight measured equilibria, ωB97M-V's net reactions are 28 kJ/mol (109%) too favourable for the four in which HF replaces a borate's OH, and 6 (47%) off on average for the rest.", "smiles": "O=P(O)(O)O + [O]=[W](=[O])([OH])[NH][W](=[O])(=[O])[OH] >> O=P(O)(O)[O][W](=[O])(=[O])[OH] + [NH2][W](=[O])(=[O])[OH]", "free_energy_at_25_C_kJ_per_mol": {"ωB97M-V": -37.6, "PBE0-D3(BJ)": -36.9, "r²SCAN-D4": -41.3, "LC-ωPBE-D3(BJ)": -42.0, "CCSD(T)": -47.1, "ωB97M-V in C-PCM": -30.3}, "energy_without_thermal_terms_by_ωB97M-V_kJ_per_mol": -46.1}, "other_saddles_or_held_points": {"about": "These are the structures' own B3LYP-D4 energies, with no thermal terms, above the reactants' complex. None is on the paths above.", "list": [{"between": ["an intermediate with the bond whole, and a new group other than water on the metal", "an intermediate with the bond whole, and a new group other than water on the metal"], "is_a_saddle": true, "energy_kJ_per_mol": 35.2, "changing_bonds_ang": ["O–H 1.16", "O–H 1.26"]}, {"between": ["intermediate 1", "an intermediate with the bond whole, and a new group other than water on the metal"], "is_a_saddle": true, "energy_kJ_per_mol": 38.2, "changing_bonds_ang": ["N–H 1.42", "O–H 1.13"]}, {"between": ["the reactants' complex", "an intermediate with the bond whole, and a new group other than water on the metal"], "is_a_saddle": true, "energy_kJ_per_mol": 47.9, "changing_bonds_ang": ["W–O 2.92"]}, {"between": ["the reactants' complex", "an intermediate with the bond whole, and a new group other than water on the metal"], "is_a_saddle": false, "energy_kJ_per_mol": 49.0, "changing_bonds_ang": ["W–O 3.66"]}]}, "starts_in_the_search": 9055, "doubts": ["Some of these results are doubtful; see the notes after them."], "series": ["MO₂(OH)–NHMO₂OH, in which what changes is the element M", "WO₂(OH)–NHWO₂OH with each etchant"], "structures_ang": {"the separate cluster": ["O 1.040 -1.077 -1.860", "W 0.674 -1.656 -0.275", "O 2.083 -2.374 0.423", "O -0.694 -2.953 -0.305", "N 0.185 -0.097 0.815", "W -0.658 1.573 0.216", "O -1.735 1.180 -1.079", "O 0.614 2.803 -0.432", "O -1.555 2.213 1.544", "H -1.362 -2.948 -1.013", "H 0.420 -0.152 1.815", "H 0.988 3.489 0.150"], "the reactants' complex": ["O -0.692 -2.158 1.312", "W -1.780 -1.525 0.085", "O -0.473 -1.916 -1.357", "O -2.949 -2.729 -0.332", "N -1.732 0.404 -0.990", "W -1.098 2.329 -0.179", "O -2.454 2.313 0.913", "O -1.631 3.235 -1.548", "O 0.119 3.639 0.527", "O 2.221 0.164 0.360", "P 2.500 -1.303 0.316", "O 2.037 -1.994 -1.003", "O 1.891 -2.080 1.535", "O 4.052 -1.533 0.408", "O -2.926 -0.456 1.187", "O -0.019 1.106 1.417", "O 0.710 1.561 -1.317", "H 4.352 -2.460 0.389", "H -1.240 0.290 -1.879", "H 0.582 3.421 1.352", "H -0.510 0.520 2.013", "H 1.020 -1.964 -1.178", "H 0.879 -2.128 1.521", "H -0.720 -1.800 -2.288", "H -2.855 0.515 1.295", "H -2.713 0.587 -1.238", "H 0.843 0.669 1.186", "H 1.223 2.290 -1.706", "H 1.361 1.006 -0.802"], "saddle 1": ["O 3.060 -1.639 -1.335", "W 2.322 0.133 -1.512", "O 2.176 0.378 -3.223", "O 1.815 -0.249 0.648", "N 0.930 1.737 -1.023", "W -1.151 1.903 -0.282", "O -1.719 1.315 -1.815", "O -1.075 3.621 -0.409", "O -2.773 1.673 0.737", "O -2.968 -2.092 1.716", "P -1.532 -1.531 1.388", "O -1.432 -0.842 0.070", "O -0.499 -2.721 1.529", "O -1.237 -0.617 2.603", "O 0.413 -1.098 -1.736", "O 3.727 1.043 -1.067", "O -0.132 1.334 1.438", "H 1.109 0.334 1.056", "H 1.461 2.331 -0.377", "H -2.774 1.942 1.670", "H -3.329 -2.738 1.082", "H -0.780 0.255 2.280", "H 0.901 2.275 -1.897", "H -0.276 -1.058 -1.013", "H 2.480 -2.381 -1.574", "H -0.443 -3.327 0.768", "H -0.057 -0.900 -2.561", "H 0.185 2.086 1.965", "H 1.598 -1.168 0.875"], "intermediate 1": ["O 1.623 3.033 1.923", "W 0.532 1.456 1.870", "O -1.049 1.980 1.349", "O 0.381 1.234 3.573", "N 0.070 -0.625 1.410", "W 0.529 -1.869 -0.335", "O 2.092 -1.106 -0.489", "O 0.875 -3.292 0.585", "O 0.240 -2.703 -2.042", "O -2.031 0.468 -3.208", "P -1.951 0.265 -1.637", "O -0.542 -0.220 -1.253", "O -2.110 1.728 -1.070", "O -3.043 -0.670 -1.239", "O 1.070 1.703 -0.361", "O 2.518 0.403 1.730", "O -1.660 -2.421 0.132", "H 3.283 1.003 1.741", "H 0.470 -1.156 2.193", "H 1.993 1.534 -0.610", "H -1.375 1.082 -3.584", "H -1.741 1.863 -0.147", "H -2.333 -1.876 -0.370", "H -0.943 -0.686 1.555", "H 1.872 3.459 1.086", "H 2.612 -0.170 0.927", "H -1.854 -3.356 -0.042", "H 0.526 1.082 -0.906", "H -0.053 -2.143 -2.780"], "saddle 2": ["O 0.965 3.599 2.083", "W 0.023 1.932 1.963", "O -1.443 2.255 1.073", "O -0.480 1.839 3.609", "N -0.161 -0.209 1.627", "W 0.703 -1.531 0.100", "O 2.298 -1.072 0.593", "O 0.252 -2.921 1.021", "O 0.994 -2.454 -1.579", "O -2.048 -0.586 -2.813", "P -1.717 -0.294 -1.314", "O -0.171 -0.095 -1.133", "O -2.411 1.095 -1.101", "O -2.094 -1.390 -0.369", "O 1.033 2.022 -0.108", "O 2.068 1.068 2.386", "O -1.179 -2.972 -3.345", "H 2.783 1.726 2.421", "H 0.154 -0.643 2.504", "H 1.989 1.856 -0.145", "H -1.769 -1.529 -3.090", "H -2.098 1.586 -0.283", "H -1.803 -3.665 -3.078", "H -1.174 -0.376 1.616", "H 1.370 3.965 1.280", "H 2.379 0.342 1.799", "H -0.450 -3.010 -2.687", "H 0.615 1.380 -0.731", "H 1.371 -1.917 -2.298"], "intermediate 2": ["O -1.293 3.555 2.147", "W -1.304 1.650 1.894", "O -2.541 1.293 0.711", "O -2.025 1.259 3.411", "N -0.439 -0.329 1.643", "W 1.207 -1.150 0.412", "O 2.169 0.202 0.973", "O 1.467 -2.408 1.569", "O 2.230 -1.758 -1.062", "O -0.963 -1.398 -3.023", "P -0.917 -0.855 -1.563", "O 0.174 0.180 -1.299", "O -2.359 -0.287 -1.389", "O -0.555 -1.970 -0.561", "O -0.095 2.338 0.074", "O 0.792 1.762 2.693", "O 1.224 -2.793 -3.404", "H 1.466 1.299 2.127", "H -0.106 -0.563 2.585", "H 0.795 2.688 0.240", "H -0.156 -1.956 -3.266", "H -2.482 0.334 -0.605", "H 1.749 -2.584 -4.195", "H -1.252 -0.940 1.509", "H -0.945 4.116 1.435", "H 1.121 2.664 2.850", "H 1.097 -3.756 -3.422", "H 0.015 1.595 -0.586", "H 1.927 -2.188 -1.899"], "saddle 3": ["O -2.345 -1.250 3.349", "W -1.801 -0.223 2.056", "O 0.299 -0.745 2.559", "O -3.235 0.512 1.434", "N -1.502 -1.418 0.537", "W -0.443 -0.437 -2.280", "O -1.576 -1.725 -2.520", "O 0.156 -0.010 -3.851", "O -1.660 0.959 -1.841", "O 3.218 -0.198 -1.341", "P 1.858 -0.560 -0.663", "O 1.080 -1.583 -1.592", "O 2.104 -1.012 0.731", "O 0.825 0.607 -0.843", "O 2.959 0.507 -3.812", "O -1.453 1.288 3.670", "O -0.567 1.441 1.210", "H -1.390 0.932 4.573", "H -0.880 -2.222 0.617", "H 3.144 1.450 -3.951", "H 3.150 0.102 -2.318", "H 0.406 -1.471 3.193", "H 0.003 1.171 0.430", "H -2.236 -1.591 -0.149", "H 1.994 0.409 -3.958", "H -0.705 1.899 3.553", "H -1.102 2.195 0.913", "H 1.015 -0.846 1.850", "H -1.316 1.822 -1.556"], "the products' complex": ["O 2.891 1.359 2.908", "W 1.924 0.729 1.626", "O 2.300 1.397 -0.204", "O 0.530 -0.088 2.288", "N 0.657 2.542 1.597", "W -2.155 0.258 -0.706", "O -2.343 -1.894 -1.582", "O -1.800 1.641 0.287", "O -3.957 -0.162 -0.196", "O 1.915 -0.302 -2.189", "P 0.719 -1.221 -1.740", "O 0.108 -1.983 -2.857", "O -0.269 -0.259 -1.025", "O 1.275 -2.220 -0.652", "O -1.739 -1.050 1.149", "O 2.851 -0.872 1.030", "O -2.528 0.928 -2.258", "H -0.900 -0.765 1.597", "H -0.195 2.366 1.038", "H 0.342 2.762 2.548", "H 2.080 2.298 -0.487", "H 1.881 -1.797 0.023", "H 2.147 0.386 -1.485", "H -1.648 -2.001 0.974", "H -3.194 -2.073 -2.013", "H 3.727 -0.775 0.619", "H -1.633 -2.105 -2.236", "H 1.112 3.385 1.233", "H -4.096 -0.485 0.710"], "saddle 4": ["O 2.594 -0.225 -1.860", "W 2.262 -1.693 -0.977", "O 0.736 -2.574 -1.592", "O 3.568 -2.817 -1.158", "N 2.110 -1.210 0.891", "W -0.785 0.093 1.710", "O -2.237 0.922 2.106", "O 0.494 1.103 2.321", "O -1.668 -1.615 0.593", "O -1.135 1.143 -2.520", "P -0.433 1.617 -1.298", "O 1.095 1.947 -1.507", "O -0.493 0.538 -0.176", "O -1.039 2.952 -0.762", "O 0.095 3.755 1.417", "O -1.600 -1.475 -2.061", "O -0.589 -1.295 3.004", "H -2.228 -1.915 -2.653", "H 2.156 -0.241 1.212", "H -1.716 -1.568 -0.406", "H -0.136 -2.134 -1.836", "H 1.674 1.152 -1.682", "H -0.513 4.216 2.016", "H -1.444 -2.529 0.833", "H 0.300 2.905 1.865", "H -0.617 3.310 0.099", "H -1.521 -0.527 -2.352", "H -1.274 -1.971 3.136", "H 2.343 -1.863 1.641"]}, "notes_on_the_results": {"doubts": ["For saddle 3: the surface is so flat that the vibrations don't confirm it as a saddle."]}, "run_times": ["search by a learned potential (OrbMol-v2) plus a model of solvation (29 atoms): 764 s on 32 vCPUs (AMD EPYC).", "convergence of saddles, with the descents to their ends, by B3LYP-D4 in C-PCM water, in PySCF, 12 runs (29 atoms): 863 to 2,692 s each on 16 vCPUs (AMD EPYC, Intel Xeon).", "relaxation of the lowest candidates by B3LYP-D4 in C-PCM water, in PySCF, 12 runs (29 atoms): 212 to 1,369 s each on 16 vCPUs (AMD EPYC, Intel Xeon).", "search by a learned potential (OrbMol-v2) plus a model of solvation, 8 runs (8 to 29 atoms): 17 to 2,308 s each on 16 vCPUs (AMD EPYC, Intel Xeon).", "vibrations by B3LYP-D4 in C-PCM water, in PySCF, 13 runs (29 atoms): 1,117 to 3,894 s each on 32 vCPUs (AMD EPYC, Intel Xeon).", "def2-TZVPD single points in PySCF, in four functionals in SMD water, and in ωB97M-V also in C-PCM and a vacuum, 17 runs (29 atoms): 1,244 to 2,464 s each on 8 vCPUs (AMD EPYC, Intel Xeon).", "relaxation of the lowest candidates by B3LYP-D4 in C-PCM water, in PySCF, 2 runs (12 atoms): 328 to 436 s each on 8 vCPUs (AMD EPYC, Intel Xeon).", "vibrations by B3LYP-D4 in C-PCM water, in PySCF, 4 runs (12 to 17 atoms): 181 to 219 s each on 16 vCPUs (AMD EPYC).", "relaxation of the lowest candidates by B3LYP-D4 in C-PCM water, in PySCF, 5 runs (8 to 17 atoms): 46 to 276 s each on 4 vCPUs (AMD EPYC, Intel Xeon).", "def2-TZVPD single points in PySCF, in four functionals in SMD water, and in ωB97M-V also in C-PCM and a vacuum, 7 runs (8 to 17 atoms): 150 to 592 s each on 4 vCPUs (AMD EPYC, Intel Xeon).", "search by a learned potential (OrbMol-v2) plus a model of solvation, 2 runs (8 atoms): 38 to 161 s each on 4 vCPUs (AMD EPYC).", "vibrations by B3LYP-D4 in C-PCM water, in PySCF, 3 runs (8 atoms): 79 to 127 s each on 4 vCPUs (AMD EPYC)."]}